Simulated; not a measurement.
{"formula": "In3AlN4", "space_group": "Cm", "property": "self-trapping of a carrier as a small polaron", "of": {"carrier": "electron"}, "method": {"name": "r²SCAN supercell at one k-point, searched from several distortions in PBEsol, with the carrier's self-interaction avoided by taking its energy from an orbital of the distorted, neutral cell and its forces from a run with a twentieth of it", "program": "VASP 6.6.1, with our DFT code for the permittivities", "known_error": "In 34 cases in oxides and halides, of which only three were free holes, it agreed with measurement on whether a carrier traps itself."}, "notes": ["A starting distortion around a single atom was calculated for In, and for no other element.", "Only a few of the crystal's bonds and sites were distorted, so a trap elsewhere isn't ruled out."], "structure": {"cell": {"a": 12.596, "b": 3.421, "c": 5.952, "beta": 117.86}, "sites": [["In", "2a", 0, 0, 0], ["In", "2a", 0.2424, 0, 0.9055], ["In", "2a", 0.4867, 0, 0.4897], ["Al", "2a", 0.7442, 0, 0.4169], ["N", "2a", 0.1964, 0, 0.2227], ["N", "2a", 0.4326, 0, 0.0973], ["N", "2a", 0.6818, 0, 0.6555], ["N", "2a", 0.9157, 0, 0.5901]], "relaxed_in": "r²SCAN", "starting_structure": "an ordered model of a disordered alloy, made by putting other elements into a structure from the Materials Project or the Crystallography Open Database and relaxing it with the learned potential PET-OMat"}, "values": {"trapping_energy_eV": 0.0}, "ground_state": {"method": "r²SCAN", "program": "our DFT code", "energy_above_hull_meV_per_atom": 69, "magnetic_order": "none"}, "notes_on_the_results": {"notes": ["The supercell has 72 atoms, and its images lie 10.3 Å apart. In that cell, at one mean-value k-point, away from Γ, VASP relaxed four starting distortions with PBEsol, in which none bound the electron, and then the likeliest of them with r²SCAN. In r²SCAN, at that k-point, the undistorted cell's lowest empty orbital is 69% on N and 28% on In, counting only what lies within spheres about the atoms, which would miss much of it if it is s-like.", "No self-trapped electron was found. From the likeliest starting structure it spread too far to count as localised in both functionals, even when the forces that it exerts on the atoms were artificially increased. So the trapping energy is given as 0. A large polaron, wider than the cell, isn't ruled out.", "The remaining notes are on the crystal's structure and ground state.", "At its size, the gap in r²SCAN is typically 20 to 40% too narrow, by our tests, and can be under half the real one."]}, "run_times": {"this_property": ["Our DFT code, r²SCAN single point (8 atoms, 80 k-points): 5 s on 4 vCPUs (AMD EPYC).", "Our DFT code, r²SCAN DFPT Γ-point phonons, permittivity and Born charges with their ground state (8 atoms, 384 k-points, 384-point k-mesh for the density and further k-points of its own for the field's response): 61 s on 16 vCPUs (AMD EPYC)."]}}